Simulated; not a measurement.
{"formula": "Ra3Fe2AmO9", "space_group": "P-3m1", "property": "effective masses", "method": {"name": "r²SCAN+U without spin–orbit coupling or phonons, as the bare bands' conductivity masses, averaged over each edge's carriers at 300 K", "program": "The DFT code and BoltzTraP2 26.3.1"}, "notes": ["A carrier's mass is the harmonic mean over directions.", "The distance to the next band is the least at one k-point, among the states within 0.1 eV of the edge.", "The moments are held in their order, which a real crystal may have lost at 300 K. Another order, even of nearly the same energy, can halve or double a heavy mass.", "Values are capped at 50 mₑ. A heavier mass is only rough, and the interpolation's noise can make it far too light.", "These masses can depend strongly on the U, and with the same U two codes differed by a quarter in one of our tests. Real carriers in such a crystal may hop as small polarons, which are left out.", "In reality an actinide's 5f bands are much changed by spin–orbit coupling and by correlation, which are left out, so the figures for any edge that is made of them are only a rough guide.", "The remaining notes are on the crystal's structure and ground state.", "Nearly all the compounds of Am and Ra from which the hull is built are copies of like elements' compounds, so a missing competing phase is likelier than usual.", "A partly filled 5f shell has several states in r²SCAN, and a calculation can end in one that is up to 0.1 eV per atom above the lowest, with another gap and another ranking of the magnetic orders. In our tests against measurement, r²SCAN bound trivalent americium too weakly, by about 0.8 eV for each Am atom, and tetravalent by 0.4. So it can make americium divalent where it really isn't.", "The ground state's moments on americium are the spins alone, without the orbital moments that spin–orbit coupling brings. In trivalent americium, the usual kind, the orbital moment cancels the spin, so americium may really have no moment.", "r²SCAN puts the filled 5f levels of americium too high and the empty ones too low, so the real gap may be much wider than r²SCAN's, as it was by 1.5 to 2 eV in our tests of three dioxides.", "r²SCAN+U can choose the wrong magnetic order, or give one to a crystal that really has none."], "caution": "Some of these results are doubtful; see the notes after them.", "structure": {"cell": {"a": 5.875, "c": 7.233}, "sites": [["Ra", "1a", 0, 0, 0], ["Ra", "2d", "1/3", "2/3", 0.3253], ["Fe", "2d", "1/3", "2/3", 0.8568], ["Am", "1b", 0, 0, 0.5], ["O", "3e", 0.5, 0, 0], ["O", "6i", 0.1674, 0.8326, 0.6676]], "relaxed_in": "r²SCAN+U (U = 2.5 eV on Fe)", "starting_structure": "a guess, made by putting other elements into another crystal's structure, with its cell estimated from like compounds, by learned potentials and a fit to DFT's volumes"}, "values": {"electron_mass_mₑ": 19, "electron_masses_by_direction_mₑ": {"in the ab plane": 12, "along c": "over 50"}, "electron_density_of_states_mass_mₑ": 13, "effective_density_of_conduction_states_at_300_K_per_cm3": 1.2e+21, "distance_to_the_next_conduction_band_of_its_spin_eV": 0.78, "hole_mass_mₑ": 35, "hole_masses_by_direction_mₑ": {"in the ab plane": 24, "along c": "over 50"}, "hole_density_of_states_mass_mₑ": 19, "effective_density_of_valence_states_at_300_K_per_cm3": 2.2e+21, "distance_to_the_next_valence_band_of_its_spin_eV": 0.0}, "ground_state": {"method": "r²SCAN+U", "program": "dft", "energy_above_hull_meV_per_atom": 31, "magnetic_order": "antiferromagnetic"}, "notes_on_the_results": {"notes": ["Electrons: 12.4 mₑ in the ab plane and 50000 along c, with a harmonic mean of 18.6. Their density-of-states mass, with all bands and valleys, is 13.3 mₑ. At the edge's own wavevector, the next band of its spin lies 1.21 eV higher. Among the states within 0.1 eV of the edge, that vertical distance falls to about 0.78 eV.", "Holes: 24.3 mₑ in the ab plane and 250 along c, with a harmonic mean of 34.8. Their density-of-states mass, with all bands and valleys, is 19.5 mₑ. At the edge's own wavevector, the next band of its spin lies 0.10 eV lower. Among the states within 0.1 eV of the edge, that vertical distance falls to zero.", "HSE06 puts a band edge in another valley, so the masses may differ from these.", "The gap of these bands, 0.42 eV, is well under HSE06's, 1.88, so their edges may be other states than the real ones, or have other shapes.", "The real crystal may be a metal, without these band edges.", "The magnetic cell is twice as large as the crystal's primitive cell. That folds the bands, so the next band can be the same one, brought from another wavevector.", "The remaining notes are on the crystal's structure and ground state.", "The ground state's band edges weren't searched for again with spin–orbit coupling, so its gap with that may be too wide."], "on_the_method": {"known_error": "We have no test on magnets or on bands as narrow as its electrons' and holes', whose masses depend strongly on the functional and the U, and whose real carriers often hop as small polarons."}}, "run_times": {"this_property": ["r²SCAN+U single point with band energies, 4 runs (30 atoms, 144 k-points, spin-polarised): from 1.9 min (bands at 114 k-points) to 7.2 min (bands at 320 k-points) on 16 vCPUs (Intel Xeon), summing to 16 min.", "BoltzTraP2, band interpolation and Boltzmann transport (30 atoms, 22 bands, 93 irreducible k-points): 8 s on 4 vCPUs (AMD EPYC).", "Together these used 4.2 vCPU-hours."]}}